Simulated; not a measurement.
{"formula": "CdMnPuO6", "space_group": "P-31c", "property": "Bader charges", "method": {"name": "r²SCAN+U (U = 1.7 eV on Mn and 1 eV on Pu), with Bader's analysis of the density", "program": "our DFT code", "known_error": "In our tests on over 100 crystals, our DFT code's and VASP's mean charges of an element differed by 0.01 e in the median, and by about 0.3 e at most, in perchlorates, where our DFT code's match a calculation with all the electrons."}, "notes": ["A Bader charge is not an oxidation state: in a salt it's usually smaller, and in an alloy it also counts how the atoms share the space.", "Our own script averages the atoms' charges, and gives any maximum of the density on a bond between two like atoms of a non-metal or metalloid to those atoms.", "The values leave out spin–orbit coupling.", "The remaining notes are on the crystal's structure and ground state.", "In our tests on oxides, the gap in r²SCAN with a U missed measured ones by 0.5 eV on average, and was about as often too wide as too narrow.", "With spin–orbit coupling a gap in r²SCAN+U is usually too narrow, so it needn't be nearer the real one than the gap without.", "r²SCAN+U can choose the wrong magnetic order, or give one to a crystal that really has none."], "caution": "The crystal's structure or ground state is in some doubt; see the notes after the results.", "values": {"mean_charges_e": {"Cd": 1.44, "Mn": 1.99, "Pu": 2.67, "O": -1.02}, "mean_basin_volumes_Å3": {"Cd": 14.4, "Mn": 6.7, "Pu": 14.0, "O": 13.0}}, "structure": {"cell": {"a": 5.242, "c": 9.512}, "sites": [["Cd", "2b", 0, 0, 0], ["Mn", "2c", "1/3", "2/3", 0.25], ["Pu", "2d", "2/3", "1/3", 0.25], ["O", "12i", 0.0227, 0.3713, 0.1395]], "relaxed_in": "r²SCAN+U (U = 1.7 eV on Mn and 1 eV on Pu)", "starting_structure": "a calculated one from the Alexandria database"}, "ground_state": {"method": "r²SCAN+U", "program": "our DFT code", "energy_above_hull_meV_per_atom": 132, "magnetic_order": "ferromagnetic"}, "notes_on_the_results": {"notes": ["The remaining notes are on the crystal's structure and ground state.", "The ground state's moments on plutonium are the spins alone, without the orbital moments that spin–orbit coupling brings. The real moments on plutonium, and their order, may be quite different, or they may vanish."]}, "run_times": {"this_property": ["Our DFT code, r²SCAN+U single point with Bader charges (18 atoms, 192 k-points, spin-polarised): 28 s on 16 vCPUs (Intel Xeon)."]}}